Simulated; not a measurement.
{"formula": "C12H10ClFN2O2", "space_group": "P-1", "property": "Bader charges", "method": {"name": "r²SCAN+rVV10, with Bader's analysis of the density", "program": "our DFT code", "known_error": "In our tests on over 100 crystals, our DFT code's and VASP's mean charges of an element differed by 0.01 e in the median, and by about 0.3 e at most, in perchlorates, where our DFT code's match a calculation with all the electrons."}, "notes": ["Sites are numbered by element in the order of the structure's list, and are given only where an element's atoms differ by 0.05 e or more.", "A Bader charge is not an oxidation state: in a salt it's usually smaller, and in an alloy it also counts how the atoms share the space.", "Our own script averages the atoms' charges, and gives any maximum of the density on a bond between two like atoms of a non-metal or metalloid to those atoms.", "The remaining notes are on the crystal's structure and ground state.", "In a crystal of molecules, the gap in r²SCAN+rVV10 was typically 35 to 45% narrower than by G₀W₀ in our tests."], "structure": {"cell": {"a": 6.659, "b": 7.843, "c": 11.68, "alpha": 83.31, "beta": 83.21, "gamma": 68.18}, "sites": [["C", "2i", -0.001, 0.2333, 0.4791], ["C", "2i", 0.0048, 0.3589, 0.3862], ["C", "2i", 0.1742, 0.1635, 0.5457], ["C", "2i", 0.1844, 0.4126, 0.3607], ["C", "2i", 0.2429, 0.7346, 0.9095], ["C", "2i", 0.2486, 0.9104, 0.8968], ["C", "2i", 0.2549, 0.6448, 0.0193], ["C", "2i", 0.2741, 0.9106, 0.0897], ["C", "2i", 0.2758, 0.731, 0.1128], ["C", "2i", 0.3153, 0.6258, 0.2283], ["C", "2i", 0.3529, 0.215, 0.5239], ["C", "2i", 0.3589, 0.3402, 0.4304], ["H", "2i", 0.0425, 0.575, 0.2169], ["H", "2i", 0.1326, 0.5813, 0.666], ["H", "2i", 0.1396, 0.8083, 0.4993], ["H", "2i", 0.2215, 0.236, 0.9152], ["H", "2i", 0.228, 0.6695, 0.836], ["H", "2i", 0.2406, 0.9869, 0.813], ["H", "2i", 0.2502, 0.5072, 0.0321], ["H", "2i", 0.3218, 0.3365, 0.8123], ["H", "2i", 0.4837, 0.1605, 0.5806], ["H", "2i", 0.4954, 0.3847, 0.4128], ["O", "2i", 0.1896, 0.3482, 0.8627], ["O", "2i", 0.4711, 0.6163, 0.2804], ["N", "2i", 0.1766, 0.5383, 0.2639], ["N", "2i", 0.2602, 0.9985, 0.9858], ["Cl", "2i", 0.275, 0.0371, 0.202], ["F", "2i", 0.1689, 0.0403, 0.6365]], "relaxed_in": "r²SCAN+rVV10", "starting_structure": "a measured one from the Crystallography Open Database"}, "values": {"mean_charges_e": {"C": 0.3, "H": 0.24, "O": -1.25, "N": -1.34, "Cl": -0.21, "F": -0.7}, "charges_of_unlike_sites_e": {"C1": 0.02, "C2": 0.0, "C3": 0.44, "C4": 0.38, "C5": 0.0, "C6": 0.53, "C7": -0.02, "C8": 0.72, "C9": 0.01, "C10": 1.54, "C11": 0.02, "C12": 0.0, "H1": 0.52, "H2": 0.07, "H3": 0.08, "H4": 0.62, "H5": 0.1, "H6": 0.11, "H7": 0.11, "H8": 0.62, "H9": 0.09, "H10": 0.1, "N1": -1.37, "N2": -1.31}, "mean_basin_volumes_Å3": {"C": 9.6, "H": 5.1, "O": 18.0, "N": 14.2, "Cl": 30.3, "F": 16.4}}, "ground_state": {"method": "r²SCAN+rVV10", "program": "our DFT code", "energy_above_hull_meV_per_atom": 279, "magnetic_order": "none"}, "notes_on_the_results": {"notes": ["The remaining notes are on the crystal's structure and ground state.", "Its volume ends 6% smaller than in the measured structure from which it began. The calculation leaves out thermal and zero-point expansion."]}, "run_times": {"this_property": ["Our DFT code, r²SCAN+rVV10 single point with Bader charges (56 atoms, 80 k-points): 52 s on 16 vCPUs (Intel Xeon)."]}}